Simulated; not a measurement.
{"formula": "Cu2HgSiTe2Se2", "space_group": "C2", "property": "point defect", "of": {"defect": "Se vacancy"}, "method": {"name": "r²SCAN+rVV10 supercell at one k-point, searched from several starting structures in PBEsol, corrected for its size, and set against HSE06's band edges", "program": "VASP 6.6.1, with our DFT code for the band edges and the permittivity, and pydefect 0.10.1 for the correction", "known_error": "Seven anion vacancies' levels were 0.6 eV from measured ones on average; formation energies were 0.5 eV off for Schottky and Frenkel pairs, nearly all in halides, and a like calculation of neutral oxygen vacancies was 0.8 eV off."}, "notes": ["The remaining notes are on the crystal's structure and ground state.", "r²SCAN+rVV10 puts Cu's and Ag's filled d levels too high, so such a compound's gap is typically 0.6 to 1.1 eV too narrow, and can close."], "caution": "Some of these results are doubtful; see the notes after them.", "structure": {"cell": {"a": 12.661, "b": 5.932, "c": 5.909, "beta": 116.7}, "sites": [["Cu", "4c", 0.2499, 0, 0.2774], ["Hg", "2a", 0, 0.507, 0], ["Si", "2b", 0, 0.0332, 0.5], ["Te", "4c", 0.1391, 0.7859, 0.8607], ["Se", "4c", 0.1297, 0.2366, 0.4011]], "relaxed_in": "r²SCAN+rVV10", "starting_structure": "a calculated one from the Open Quantum Materials Database"}, "values": {"host_band_gap_eV": 0.84, "stable_charges": [0, -1], "transition_levels": [{"charges": "0/-1", "above_valence_band_eV": 0.8, "below_conduction_band_eV": 0.04}], "formation_energy_with_fermi_level_at_valence_band_top_eV": {"0": 1.23, "-1": 2.03, "-2": 3.03}, "formation_energy_with_fermi_level_in_mid_gap_eV": 1.23, "growth_for_these_energies": {"favours_the_defect": "most", "chemical_potentials_from_elements_at_0_K_eV": {"Se": -0.59}, "in_equilibrium_with": ["the phases into which the crystal would decompose, in its place", "solid Cu₄Si from our own calculations", "solid SiSe₂ (structure by analogy)", "solid Cu₅Si₂Se₇ (structure by analogy)"]}, "unpaired_electrons": {"0": 0, "-1": 1}}, "ground_state": {"method": "r²SCAN+rVV10", "program": "our DFT code", "energy_above_hull_meV_per_atom": 31, "magnetic_order": "none"}, "notes_on_the_results": {"notes": ["Charges from +2 to −2 were calculated, in a supercell of 48 atoms whose images lie 11.0 Å apart. There, at one mean-value k-point, away from Γ, VASP relaxed 14 defect structures with PBEsol, and then, with r²SCAN+rVV10, the best at each charge that the defect held. A relaxation stops, often at its first step in the second functional, once it is predicted to gain under 4 meV more in the first or 8 meV in the second, and that gain is counted. One that runs out of steps may have up to 50 meV left. The size correction (after Kumagai and Oba) uses a static permittivity of 12.4 to 15.8 by axis, from our DFT code's perturbation theory with r²SCAN. That functional gives this crystal a direct gap of only 0.25 eV, so the permittivity is a rough one, from a coarse k-mesh that avoids the points of high symmetry.", "Aligned by the mean electrostatic potential, HSE06's valence-band top lies 0.46 eV below r²SCAN+rVV10's, and its conduction-band bottom 0.15 eV above r²SCAN+rVV10's, whose gap is 0.23 eV with the supercell's settings. These values leave out spin–orbit coupling, which narrows the ground state's gap by 0.06 eV. Unless it is said below, a deep level stays put while those edges move, so its depth changes by that edge's shift.", "At a charge of 0, one Hg atom nearby moves 2.5 Å, into the empty site, and then has 1 Si at 2.68 Å and 2 Cu at 2.73 Å. At a charge of −1, with one unpaired electron and 43% of the atoms' spin on one Si, one Hg, one Se and one Te, one Hg atom nearby moves 2.4 Å, into the empty site, and then has 2 Cu at 2.67 to 2.71 Å and 1 Si at 2.70 Å.", "At a charge of −2 it or the atoms near it can rearrange, but the best such structure that was found misses being stable by 0.16 eV where it comes nearest: one Hg atom nearby moves 1.7 Å towards the site, and then has 2 Cu at 2.71 Å and 1 Si at 3.18 Å.", "These energies put the crystal 31 meV per atom above its competing phases of other formulas, so it is taken as level with them, which narrows the chemical potentials' range or fixes them.", "With the Fermi level at the valence-band top, the formation energy is 2.77 eV at a charge of +2. By these runs that charge is never stable, and in a larger cell the defect may not keep it.", "The level (0/−1) lies inside r²SCAN's own conduction band, and would leave the gap if it moved with that edge to HSE06's. The level (0/−1) lies so near the conduction-band bottom that the charge −1 may not be stable. At a charge of 0 and −1 it has in effect become Hg on Se's site beside a vacancy of Hg. No barrier to that change was calculated, so a plain vacancy may persist, with other levels. Only the nearest neighbours are listed, so longer bonds may be left out."]}, "run_times": {"this_property": ["Our DFT code, r²SCAN single point, 2 runs (8 atoms): 9 s (48 k-points) and 23 s (200 k-points) on 4 vCPUs (AMD EPYC).", "Our DFT code, r²SCAN single point with band energies (8 atoms, 135 k-points, bands at 172 k-points): 20 s on 16 vCPUs (AMD EPYC).", "Our DFT code, r²SCAN single point with band energies (8 atoms, 135 k-points, bands at 5 k-points): 14 s on 4 vCPUs (AMD EPYC).", "Our DFT code, HSE06 single point with band energies, 2 runs (8 atoms, 75 k-points): 95 s (bands at 1 k-point) and 2.4 min (bands at 5 k-points) on 16 vCPUs (AMD EPYC).", "Our DFT code, HSE06 single point (8 atoms, 75 k-points): 59 s on 16 vCPUs (AMD EPYC).", "Our DFT code, r²SCAN single point with band energies (8 atoms, 5×5×5 k-mesh, bands at 4 k-points): 13 s on 4 vCPUs (AMD EPYC 9R45).", "Our DFT code, r²SCAN DFPT permittivity and Born charges with their ground state (8 atoms, 50 k-points): 7.2 min on 4 vCPUs (AMD EPYC 9R45).", "Our DFT code, r²SCAN DFPT Γ-point phonons with their ground state (8 atoms, 50 k-points): 57 min on 4 vCPUs (Intel Xeon 6975P-C).", "pydefect, finite-size charge corrections, 14 runs: 2 to 3 s each on 4 vCPUs (AMD EPYC), summing to 38 s.", "Its runs, timed or not, include those on the perfect crystal, and any on an element, but not those behind its hull of competing phases."]}}